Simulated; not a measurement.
{"formula": "C14H4S12", "space_group": "P-1", "property": "refractive index and optical absorption", "method": {"name": "r²SCAN+rVV10 by independent particles, moved to HSE06's gap, without excitons, local fields, phonons or spin–orbit coupling", "program": "dft", "known_error": "In our tests on three crystals of molecules or rare-gas atoms the refractive index was 6 to 9% too high, partly because their relaxed cells are denser than the measured ones."}, "notes": ["Local fields, which are strong in a molecule or a molecular ion, would lower the index most along its bonds, and can halve the birefringence.", "The onsets rest on HSE06's gap, which is too narrow in such crystals, and leave out excitons, which lower a real edge and so take back much of that error, or reverse it. In our two tests, that gap lay 0.3 and 0.4 eV above the measured edge of absorption.", "Coordinates of k are in the reciprocal axes of the conventional cell."], "caution": "Some of these results are doubtful; see the notes after them.", "values": {"refractive_index_at_long_wavelengths": 2.18, "electronic_permittivity": 4.75, "refractive_index_at_589_nm": 2.38, "refractive_index_at_589_nm_by_polarisation": {"at 52° from a": 1.87, "at 28° from b": 2.55, "at 35° from c": 2.64}, "birefringence_at_long_wavelengths": 0.602, "birefringence_at_589_nm": 0.771, "abbe_number": null, "onset_of_direct_absorption_at_1_per_μm_eV": 2.1, "onset_above_band_gap_eV": 0.12, "onset_of_direct_absorption_at_10_per_μm_eV": 3.07, "direct_absorption_at_589_nm_per_μm": 1.1, "efficiency_of_an_ideal_solar_cell_0.5_μm_thick_by_direct_absorption_percent": 17.0}, "structure": {"cell": {"a": 6.149, "b": 6.371, "c": 12.144, "alpha": 97.68, "beta": 103.71, "gamma": 97.61}, "sites": [["C", "2i", 0.0014, 0.0953, 0.4818], ["C", "2i", 0.228, 0.494, 0.9727], ["C", "2i", 0.2323, 0.3061, 1.0085], ["C", "2i", 0.2626, 0.9016, 0.3839], ["C", "2i", 0.3161, 0.3267, 0.7765], ["C", "2i", 0.3208, 0.1359, 0.8125], ["C", "2i", 0.4014, 0.8481, 0.3173], ["H", "2i", 0.2707, 0.2948, 0.0991], ["H", "2i", 0.2614, 0.6449, 0.0321], ["S", "2i", 0.1597, 0.7268, 0.4682], ["S", "2i", 0.166, 0.1507, 0.3875], ["S", "2i", 0.1682, 0.5193, 0.8264], ["S", "2i", 0.1818, 0.059, 0.9146], ["S", "2i", 0.4878, 0.0195, 0.2279], ["S", "2i", 0.4966, 0.5998, 0.3059]], "relaxed_in": "r²SCAN+rVV10", "starting_structure": "a measured one from the Crystallography Open Database"}, "ground_state": {"method": "r²SCAN+rVV10", "program": "dft", "energy_above_hull_meV_per_atom": 365, "magnetic_order": "none"}, "notes_on_the_results": {"notes": ["Every transition is moved up by 0.82 eV, which makes the least direct gap 2.02 eV, as in HSE06. The band gap in HSE06 is 1.98 eV, and without phonons nothing is absorbed between the two.", "The transition across r²SCAN+rVV10's least direct gap, at the zone-boundary point k = (0, 0.5, 0), is forbidden or nearly so: its Kane energy 2|p|²/m is under 0.01 eV. The first transition at that point whose mean Kane energy is 1 eV or more lies 1.48 eV higher.", "Some polarisation reaches 1 per μm at 2.08 eV, and at 2.84 eV all of them do, a spread of 0.76 eV. The first polarisation lies at 39° from b and the last at 51° from a, 58° apart. In between, the strongest absorption falls back to 1.5 per μm, at 2.28 eV.", "Up to 9 eV, the mean ε₂, smoothed by 0.1 eV, has peaks of 1.9 at 3.2 eV, 3.0 at 3.9 eV, 3.8 at 5.6 eV and 5.3 at 8.5 eV.", "Light of 589 nm lies above the direct gap, so the index there is the real part of a complex one, which we haven't tested and which can change fast with the wavelength. The mean index rises by 0.1396 from 656 to 486 nm, for an Abbe number of 9.9, which doesn't count, since the crystal absorbs at or near those wavelengths.", "Sunlight (AM1.5G) offers 15.1 mA/cm² above the band gap of 1.98 eV, of which a film 500 nm thick on a mirror, with no reflection at its front, absorbs 11.1. With only the radiative loss of a perfect absorber with that gap, a film's efficiency would be 17.0%.", "The remaining notes are on the crystal's structure and ground state.", "In our tests on crystals of molecules, so narrow a gap in r²SCAN+rVV10 was typically 25 to 40% narrower than HSE06's, which may itself be too narrow."]}, "run_times": {"this_property": ["HSE06 single point with band energies (30 atoms, 32 k-points, bands at 6 k-points): 20 s on 32 vCPUs (AMD EPYC).", "r²SCAN+rVV10 single point with independent-particle optics (30 atoms, 50 k-points, 161 bands, k·p interpolation between the k-points): 28 s on 16 vCPUs (Intel Xeon).", "r²SCAN+rVV10 single point with independent-particle optics (30 atoms, 50 k-points, 1 k-point for the optics, 39 empty bands): 24 s on 16 vCPUs (AMD EPYC).", "Together these used 25 vCPU-minutes."]}}